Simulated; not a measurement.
{"molecule": "SF4Br", "what": "The cross section and rate for the ionisation of bromotetrafluorosulfur by electrons, with its polarisability, in the gas", "formula": "BrF4S", "about": "Each species is calculated as one molecule in vacuum, in its lowest form found. Molecules are chosen to fill series, and some have never been made.", "series": ["The ions of SF4X, in the gas", "The ions of SFₙBr, in the gas"], "method": {"structure": "The lowest form found of the neutral, a doublet, from starts that the learned potential OrbMol-v2 proposed. It was relaxed in ωB97X-D3(BJ), in PySCF.", "cross_section": "The binary-encounter-Bethe (BEB) model of Kim and Rudd (Phys. Rev. A 50, 3954), a formula with no fitted constant, on the binding and kinetic energies of Hartree–Fock orbitals from PySCF 2.15.1. Those are in def2-TZVP. The level with the largest share (94%) of the orbital that ωB97X-D3(BJ)'s ion lacks is moved to ωB97M-V's vertical ionisation energy, as is any that lies above that, and the others keep Hartree–Fock's energies, which are often too deep. The rates depend strongly on those levels, so they're rougher than the peak. It's the total over all the ions that a collision gives, but leaves out excitation followed by autoionisation. Orbitals of like energies are listed together. Atoms beyond Ne have that basis uncontracted, and SBKJC core potentials, after Huo and Kim (Chem. Phys. Lett. 319, 576). Ionisation from those cores is left out.", "on_G₀W₀'s_levels": "The same sum, on ωB97X-D3(BJ)'s orbitals in that basis, with their binding energies from PySCF's G₀W₀ (density-fitted, by analytic continuation), and with no level moved. Each estimates a band of the photoelectron spectrum, without spin–orbit coupling, though beyond about 20 eV a real band often breaks up into satellites. Levels that DFT puts deeper than 40 eV only keep DFT's energies, and are marked so. A level's make-up is Löwdin's, in the free atoms' orbitals. Each spin has levels of its own, which only roughly stand for the ion's multiplets.", "dipole_and_polarisability": "ωB97M-V without its VV10 term, in PySCF, with all electrons in x2c-TZVPPall and diffuse functions. The polarisability is the electronic part alone, from the dipole in small static fields."}, "checks_against_measurements": ["On 13 measured peak cross sections of main-group molecules (etchants, CO2 and halides of Si, Ga, Ge and Sn), BEB on Hartree–Fock's levels is off by a mean of 1.54 Å² (20.6%), and it misses the limits that were set beforehand (20% in values, 50% in their differences, and 85% of those with the right sign). Its mean signed error is -9.8%, and its largest is 3.71 Å². Its differences between related molecules are 38% off, and 10 of the 11 that are clearly not zero have the right sign. On those 13, BEB on G₀W₀'s levels is off by 22.7%, and misses the limits too. On 7 more (alcohols, oxides of nitrogen and C2H2), which are too few to judge, the two are off by 12.5% and 20.6%, or 16.1% and 19.5% with a rough value for SiMe4.", "The rates, and the cross sections away from the peak, aren't checked.", "On 240 measured photoelectron bands up to 20 eV, of 50 small closed-shell molecules with no metal (matched in order), G₀W₀ is off by a mean of 0.24 eV (1.6%) and at most 1.0 eV, which passes the limit of 3% that was set beforehand. On 58 measured first bands of closed shells, many with heavy atoms, G₀W₀ is off by a mean of 0.15 eV (1.3%) and at most 0.5 eV, which passes the limit of 3% that was set beforehand. Radicals' aren't checked.", "On 16 measured polarisabilities (of hydrides, halides, three metallocenes and OsO4), ωB97M-V is off by a mean of 0.31 Å³ (3.6%), which passes the limit of 6% that was set beforehand, as do its trends. It had no case like this one, so this counts as unchecked."], "doubts": ["Some of these results are doubtful; see the notes after them."], "vertical_ionisation_energy_eV": {"ωB97M-V": 10.9, "PBE0-D3(BJ)": 11.07, "r²SCAN-D4": 10.94, "B2GP-PLYP-D3(BJ)": 11.02, "CCSD(T)": 10.92}, "Hartree–Fock_orbitals_[binding_eV,kinetic_eV,electrons]": [[12.9, 22.6, 4], [13.2, 70.5, 1, "moved to the ionisation energy"], [15.4, 50.4, 2], [17.7, 84.8, 1], [17.7, 96.0, 2], [18.3, 87.3, 2], [18.8, 88.5, 4], [19.3, 80.6, 2], [19.9, 83.8, 3], [21.0, 61.1, 1], [21.1, 76.0, 2], [22.1, 52.6, 1], [22.6, 68.3, 2], [23.4, 71.6, 2], [26.9, 45.6, 1], [28.3, 38.7, 1], [31.1, 25.2, 1], [31.3, 32.3, 1], [43.8, 109.5, 2], [44.9, 100.8, 4], [46.7, 84.7, 2], [717.0, 1013.4, 8]], "BEB_cross_section_Å²": {"12 eV": 0.0349, "15 eV": 0.499, "20 eV": 1.71, "30 eV": 4.55, "50 eV": 7.69, "70 eV": 8.91, "100 eV": 9.35, "200 eV": 8.29, "500 eV": 5.33, "1000 eV": 3.36}, "its_peak": {"eV": 102, "Å²": 9.36}, "BEB_rate_coefficient_for_Maxwellian_electrons_m³_per_s": {"kT = 2 eV": {"value": 6.7e-17, "with_the_methods'_highest_and_lowest_ionisation_energies": [6.5e-17, 6.7e-17]}, "kT = 3 eV": {"value": 7.5e-16, "with_the_methods'_highest_and_lowest_ionisation_energies": [7.4e-16, 7.5e-16]}, "kT = 5 eV": {"value": 6.6e-15, "with_the_methods'_highest_and_lowest_ionisation_energies": [6.5e-15, 6.6e-15]}, "kT = 10 eV": {"value": 4.5e-14, "with_the_methods'_highest_and_lowest_ionisation_energies": [4.4e-14, 4.5e-14]}}, "on_G₀W₀'s_levels": {"G₀W₀_levels_[binding_eV,kinetic_eV,electrons,make-up]": [[11.2, 75.2, 1, "50% F 2p, 25% S 3p"], [12.1, 25.8, 4, "92% Br 4p"], [14.2, 59.1, 2, "50% F 2p, 39% Br 4p"], [15.0, 98.2, 2, "100% F 2p"], [15.8, 89.5, 3, "99% F 2p"], [16.1, 90.3, 3, "99% F 2p"], [16.7, 77.9, 2, "93% F 2p"], [16.8, 88.3, 1, "96% F 2p"], [17.1, 78.9, 2, "93% F 2p"], [17.4, 89.6, 1, "96% F 2p"], [18.2, 74.5, 2, "98% F 2p"], [18.8, 49.2, 1, "51% F 2p, 27% S 3p"], [19.4, 45.2, 1, "44% F 2p, 32% S 3p"], [20.3, 70.4, 2, "69% F 2p"], [20.7, 72.2, 2, "71% F 2p"], [24.2, 49.3, 1, "31% F 2p, 27% Br 4s"], [24.8, 46.7, 1, "28% Br 4s, 28% F 2p"], [27.1, 27.8, 2, "58% Br 4s"], [37.3, 111.1, 2, "99% F 2s"], [38.3, 100.1, 4, "81% F 2s"], [40.0, 79.3, 2, "71% F 2s, 22% S 3s"], [675.1, 1012.8, 8, "100% F 1s", "DFT's"]], "BEB_cross_section_Å²": {"12 eV": 0.0218, "15 eV": 0.675, "20 eV": 2.45, "30 eV": 5.9, "50 eV": 9.42, "70 eV": 10.7, "100 eV": 11.1, "200 eV": 9.67, "500 eV": 6.15, "1000 eV": 3.86}, "its_peak": {"eV": 97, "Å²": 11.1}, "BEB_rate_coefficient_for_Maxwellian_electrons_m³_per_s": {"kT = 2 eV": 9.4e-17, "kT = 3 eV": 1e-15, "kT = 5 eV": 8.9e-15, "kT = 10 eV": 5.7e-14}, "agreement": "Its first level, at 11.22 eV, is 3% above ωB97M-V's vertical ionisation energy without its spin–orbit shift. Its peak is 18% above that on Hartree–Fock's levels, and its rate at kT = 3 eV is 39% above theirs."}, "in_ωB97M-V": {"dipole_moment_D": 0.96, "mean_polarisability_Å³": 7.62}, "atoms_in_ωB97X-D3(BJ)_Å": "S 0.000 0.000 0.000; F -0.428 -1.239 0.961; F -0.857 1.016 0.935; F 0.718 -1.044 -1.018; F 0.290 1.212 -1.044; Br 1.848 0.364 1.106", "notes_on_the_results": {"doubts": ["One start of SF4Br rearranged or fell apart, and ended 0.6 eV lower in the search's def2-SVP. The values are for the intact form."]}, "run_times": ["ωB97X-D3(BJ) relaxations of a neutral species, with its vibrations, and its single points in four functionals and with spin–orbit coupling, and its ions at that structure, its Hartree–Fock orbitals and its dipole in small fields, in PySCF (6 atoms): 1,103 s on 4 vCPUs (AMD EPYC).", "ωB97X-D3(BJ) single points of a neutral and its cation, with the neutral's Hartree–Fock orbitals and G0W0 levels, in PySCF (6 atoms): 113 s on 4 vCPUs (AMD EPYC)."]}